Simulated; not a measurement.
{"formula": "Ta2MoSe2S4", "space_group": "P3m1", "property": "relaxed structure and formation energy", "method": {"name": "r²SCAN+rVV10", "program": "dft", "known_error": "On layered crystals in our tests, it missed measured formation enthalpies by 0.08 eV per atom and volumes by 1.9% on average. Its competing phases and elements may have used any of our builds. Put on one zero, their energies agreed within 0.13 meV per atom in nine of ten, but about one magnetic run in fifty ended in another state."}, "notes": ["A learned potential took the relaxation's first steps, and DFT finished it. No distortion of lower symmetry was looked for, except any that an order of spins or orbitals brings, so the crystal may be unstable against one.", "The values with spin–orbit coupling rest on a further run, with no atom moved and the spins started along c. All the others leave it out.", "The hull is built from a list of measured and predicted phases of these elements, in the same method. Most of those were relaxed by a learned potential and then loosely by DFT, which in a few left the potential's cell as it was.", "In our tests the cohesive energies of 22 transition metals missed by 0.4 eV per atom on average, and a compound carries its elements' errors in proportion.", "The states at the Fermi level are averaged over about 0.1 eV.", "A label such as Ta1 counts that element's sites, in the structure's order.", "The formation energy is relative to bcc Ta, bcc Mo, trigonal Se and orthorhombic S₈.", "Our list of phases has no other structure of this formula, so none was compared.", "The magnetic orders were compared without spin–orbit coupling, which is strong on Ta, and can change which is lowest."], "caution": "Some of these results are doubtful; see the notes after them.", "values": {"formation_energy_eV_per_atom": -1.049, "energy_above_hull_meV_per_atom": 8, "cohesive_energy_eV_per_atom": 5.54, "band_gap_eV": 0.0, "states_at_fermi_level_per_eV_per_atom": 0.41, "unenhanced_sommerfeld_coefficient_mJ_per_K2_per_mol_of_atoms": 0.97, "density_g_per_cm3": 6.68, "volume_Å3_per_atom": 20.54, "magnetic_order": "ferromagnetic", "kind_of_order_is_decided_in_this_method": false, "net_moment_μB_per_formula_unit": 1.32, "formation_energy_with_spin_orbit_eV_per_atom": -1.046, "band_gap_with_spin_orbit_eV": 0.0, "states_at_fermi_level_with_spin_orbit_per_eV_per_atom": 0.43, "dimensions_of_bonding": 2, "is_polar": true, "nearest_neighbours_Å": {"Ta–S": 2.47, "Mo–Se": 2.53}, "neighbours": {"Ta1 and Ta2": "6 S at 2.47 Å and 6 Ta at 3.32 Å [TaS₆ trigonal prism]", "Mo": "6 Se at 2.53 Å and 6 Mo at 3.32 Å [MoSe₆ trigonal prism]", "Se1 and Se2": "3 Mo at 2.53 Å", "S1, S2, S3 and S4": "3 Ta at 2.47 Å"}, "lowest_mixture_of_other_formulas": [{"formula": "Ta27S50", "space_group": "P1", "share_of_atoms": 0.511, "formation_energy_eV_per_atom": -1.245, "structure_is_from": "the Materials Project"}, {"formula": "Mo3Se4S2", "space_group": "Cmcm", "share_of_atoms": 0.321, "formation_energy_eV_per_atom": -0.834, "structure_is_from": "our own calculations"}, {"formula": "TaSe3", "space_group": "P2_1/m", "share_of_atoms": 0.106, "formation_energy_eV_per_atom": -0.762, "structure_is_from": "the Materials Project"}, {"formula": "Ta4MoS10", "space_group": "Cm", "share_of_atoms": 0.062, "formation_energy_eV_per_atom": -1.167, "structure_is_from": "the Materials Project"}], "energy_above_that_mixture_meV_per_atom": 8}, "structure": {"cell": {"a": 3.319, "c": 19.379}, "sites": [["Ta", "1a", 0, 0, 0], ["Ta", "1b", "1/3", "2/3", 0.3181], ["Mo", "1a", 0, 0, 0.6454], ["Se", "1b", "1/3", "2/3", 0.5601], ["Se", "1b", "1/3", "2/3", 0.7306], ["S", "1a", 0, 0, 0.2377], ["S", "1a", 0, 0, 0.3985], ["S", "1b", "1/3", "2/3", 0.0804], ["S", "1b", "1/3", "2/3", 0.9196]], "relaxed_in": "r²SCAN+rVV10", "before_relaxation": {"source": "a calculated one from the Alexandria database", "space_group": "P3m1", "cell": {"a": 3.337, "c": 21.169}, "sites": [["Ta", "1a", 0, 0, 0], ["Ta", "1b", "1/3", "2/3", 0.3224], ["Mo", "1a", 0, 0, 0.6494], ["Se", "1b", "1/3", "2/3", 0.5705], ["Se", "1b", "1/3", "2/3", 0.7283], ["S", "1a", 0, 0, 0.2486], ["S", "1a", 0, 0, 0.3964], ["S", "1b", "1/3", "2/3", 0.0739], ["S", "1b", "1/3", "2/3", 0.926]]}}, "notes_on_the_results": {"notes": ["Through its 6 S, each Ta shares edges with 6 Ta. Through its 6 Se, Mo shares edges with 6 Mo.", "The strongest bonds, judged by their lengths, form layers, and the shortest contact between those is S–S at 3.60 Å.", "The magnetic order is undecided, since the lowest states are too close to rank with confidence. DFT often gives a metal weak moments that the real one lacks, so this one's may not be real."]}, "run_times": {"relaxation_and_ground_state": ["The learned potential PET-MAD, first guess at the structure, which DFT may not use (9 atoms): 14 s on 4 vCPUs (AMD EPYC).", "r²SCAN+rVV10 single point, 10 runs (9 atoms): from 15 s (225 k-points, light settings) to 34 s (225 k-points, spin-polarised, light settings) on 4 vCPUs (AMD EPYC), summing to 4.6 min.", "r²SCAN+rVV10 single point, 14 runs (spin-polarised, light settings): from 12 s (18 atoms, 121 k-points) to 1.8 min (36 atoms, 72 k-points) on 16 vCPUs, summing to 9.0 min.", "r²SCAN+rVV10 relaxation, 4 runs (spin-polarised): from 29 s (9 atoms, 450 k-points, 5 steps) to 41 s (18 atoms, 225 k-points, 5 steps) on 16 vCPUs, summing to 2.2 min.", "r²SCAN+rVV10 single point (36 atoms, 72 k-points, spin-polarised, light settings): 5.5 min on 16 vCPUs (AMD EPYC).", "r²SCAN+rVV10 single point with band energies (9 atoms, 450 k-points, bands at 172 k-points, spin-polarised): 27 s on 16 vCPUs (AMD EPYC).", "r²SCAN+rVV10 single point with density of states (9 atoms, 144 k-points, 1,152-point k-mesh for the density of states, spin-polarised): 18 s on 16 vCPUs (AMD EPYC).", "r²SCAN+rVV10+SOC single point with density of states (9 atoms, 144 k-points, 1,152-point k-mesh for the density of states): 38 s on 16 vCPUs (Intel Xeon).", "Together these used 5.2 vCPU-hours."]}}